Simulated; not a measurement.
{"formula": "BaAu2GeSe4", "space_group": "I222", "property": "second-order optical susceptibility", "method": {"name": "r²SCAN perturbation theory to third order, for the electrons at low frequency with the ions held, on the structure from r²SCAN+rVV10", "program": "The DFT code, with our own scripts for the figures over directions", "known_error": "The error of these figures isn't known, since our tests against measurement counted no such run."}, "notes": ["The response has local fields but no excitons, and keeps r²SCAN's own gap, which is about 0.6 eV on its k-mesh, though a mesh can miss the band edges.", "The values leave out spin–orbit coupling."], "caution": "Some of these results are doubtful; see the notes after them.", "structure": {"cell": {"a": 6.685, "b": 7.936, "c": 8.295}, "sites": [["Ba", "2a", 0, 0, 0], ["Au", "4j", 0, 0.5, 0.1761], ["Ge", "2c", 0, 0, 0.5], ["Se", "8k", 0.2, 0.1769, 0.6668]], "relaxed_in": "r²SCAN+rVV10", "starting_structure": "a calculated one, made by putting other elements into a structure from the Materials Project or the Crystallography Open Database and relaxing it with the learned potential PET-OMat"}, "values": {"powder_d_pm_per_V": null, "largest_d_with_pump_and_harmonic_polarised_alike_pm_per_V": null}, "ground_state": {"method": "r²SCAN+rVV10", "program": "dft", "energy_above_hull_meV_per_atom": 12, "magnetic_order": "none"}, "notes_on_the_results": {"notes": ["This run failed a check, so its figures are only in these notes, as calculated, and aren't given as values. In r²SCAN+rVV10 the least direct gap is only 0.61 eV, under our limit of 0.7 eV, below which a response of third order depends strongly on the gap, and may not be converged.", "d = χ⁽²⁾/2 in pm/V, with x, y and z along a, b and c: d₁₄ = +32.5, and symmetry gives the rest.", "Kurtz and Perry's root mean square over orientations, as for a powder, is 27.5 pm/V. With the pump and its harmonic polarised alike, d reaches 37.5 pm/V, at θ = 55° from z and φ = 45° from x.", "The electrons' refractive index at low frequency is 2.900 for light polarised along a, 2.699 along b and 2.543 along c. Miller's ratio, the powder's d over the cube of the mean susceptibility of 6.39, is 0.105 pm/V. The run bounds its own numerical error at 0.01 pm/V in an entry of d.", "The remaining notes are on the crystal's structure and ground state.", "At its size, the gap in r²SCAN+rVV10 is typically 20 to 40% too narrow, by our tests, and can be under half the real one."]}, "run_times": {"this_property": ["r²SCAN DFPT Raman tensors and χ⁽²⁾ with their ground state (8 atoms, 4×4×4 k-mesh, 8×8×8 k-mesh for the density and further k-points of its own for the field's response): 12 min on 16 vCPUs (AMD EPYC)."]}}